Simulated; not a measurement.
{"formula": "Ca2MnPt4Ge3", "space_group": "P-4m2", "property": "plasma frequency and Fermi velocity", "method": {"name": "r²SCAN", "program": "The DFT code and BoltzTraP2 26.3.1", "known_error": "In our tests on 28 metals, its plasma frequencies missed the measured ones by 13% in the median and were mostly too high, most of all in the magnets Fe and FeSn, at 1.7 and 2.6 times the measured."}, "notes": ["BoltzTraP2 interpolated the bands from 387 irreducible k-points. The sums over the Fermi surface are at 300 K, without spin–orbit coupling. The plasma frequency is Drude's, unscreened. All electrons are taken to have one mean free path λ, which isn't calculated. Correlations that make electrons heavier are left out.", "These are the figures of the magnetic order that is given, and can change much with that order.", "The remaining notes are on the crystal's structure and ground state.", "r²SCAN can give a metal moments that are too large, or that the real one lacks, and can choose the wrong order."], "structure": {"cell": {"a": 4.227, "c": 10.468}, "sites": [["Ca", "2g", 0, 0.5, 0.2526], ["Mn", "1a", 0, 0, 0], ["Pt", "1c", 0.5, 0.5, 0.5], ["Pt", "1d", 0, 0, 0.5], ["Pt", "2g", 0, 0.5, 0.8636], ["Ge", "1b", 0.5, 0.5, 0], ["Ge", "2g", 0, 0.5, 0.632]], "relaxed_in": "r²SCAN", "starting_structure": "a calculated one from the Alexandria database"}, "values": {"plasma_frequency_eV": 3.26, "rms_fermi_velocity_1e5_m_per_s": 3.78, "resistivity_times_mean_free_path_1e-16_ohm_m2": 18.6, "lowest_plasma_frequency_eV": 2.13, "highest_plasma_frequency_eV": 3.7, "resistivity_times_mean_free_path_along_best_axis_1e-16_ohm_m2": 14.6, "resistivity_times_mean_free_path_along_worst_axis_1e-16_ohm_m2": 41.1}, "ground_state": {"method": "r²SCAN", "program": "dft", "energy_above_hull_meV_per_atom": 26, "magnetic_order": "antiferromagnetic"}, "notes_on_the_results": {"notes": ["The plasma frequency is 3.70 eV in the ab plane and 2.13 along c, with a root mean square of 3.26. On their own k-mesh, these sums have 0.53 states per eV and atom at the Fermi level.", "The resistivity times λ is 14.6 × 10⁻¹⁶ Ω m² in the ab plane and 41.1 along c, with a harmonic mean of 18.6."]}, "run_times": {"this_property": ["r²SCAN single point with band energies, 7 runs (20 atoms, 243 k-points, spin-polarised): from 52 s (bands at 30 k-points) to 4.4 min (bands at 320 k-points) on 16 vCPUs (AMD EPYC), summing to 21 min.", "BoltzTraP2, band interpolation and Boltzmann transport, 4 runs (20 atoms, 18 bands): from 3 s (30 irreducible k-points) to 4 s (387 irreducible k-points) on 4 vCPUs (AMD EPYC), summing to 13 s.", "Together these used 5.6 vCPU-hours."]}}